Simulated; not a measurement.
{"formula": "Ir2S3", "space_group": "Pbcn", "property": "point defect", "of": {"defect": "interstitial Ir"}, "method": {"name": "r²SCAN supercell at one k-point, searched from several starting structures in PBEsol, corrected for its size, and set against HSE06's band edges", "program": "VASP 6.6.1, with our DFT code for the band edges and the permittivity, and pydefect 0.10.1 for the correction", "known_error": "This sort of defect wasn't checked systematically, but donors' levels deeper than 0.1 eV were 0.4 eV from measured ones on average, and anion vacancies' 0.6 eV; formation energies were 0.5 eV off for Schottky and Frenkel pairs, nearly all in halides, and a like calculation of neutral oxygen vacancies was 0.8 eV off."}, "notes": ["Charges from +3 to −1 were calculated, in a supercell of 80 atoms whose images lie 12.1 Å apart. There, at one mean-value k-point, away from Γ, VASP relaxed 18 defect structures with PBEsol, and then, with r²SCAN, the best at each charge that the defect held. A relaxation stops, often at its first step in the second functional, once it is predicted to gain under 4 meV more in the first or 8 meV in the second, and that gain is counted. One that runs out of steps may have up to 50 meV left. The size correction (after Kumagai and Oba) uses a static permittivity of 16.7 to 18.4 by axis."], "caution": "Some of these results are doubtful; see the notes after them.", "values": {"host_band_gap_eV": 1.78, "stable_charges": [3, 2, 1, 0, -1], "transition_levels": [{"charges": "+3/+2", "above_valence_band_eV": 0.22, "below_conduction_band_eV": 1.56}, {"charges": "+2/+1", "above_valence_band_eV": 0.47, "below_conduction_band_eV": 1.31}, {"charges": "+1/0", "above_valence_band_eV": 0.69, "below_conduction_band_eV": 1.09}, {"charges": "0/-1", "above_valence_band_eV": 1.23, "below_conduction_band_eV": 0.55}], "formation_energy_with_fermi_level_at_valence_band_top_eV": {"+3": 3.82, "+2": 4.04, "+1": 4.52, "0": 5.2, "-1": 6.43}, "formation_energy_with_fermi_level_in_mid_gap_eV": 5.2, "growth_for_these_energies": {"favours_the_defect": "most", "chemical_potentials_from_elements_at_0_K_eV": {"Ir": 0.0}, "in_equilibrium_with": ["elemental Ir"]}, "opposite_growth": {"chemical_potentials_from_elements_at_0_K_eV": {"Ir": -0.37}, "in_equilibrium_with": ["solid IrS₂ from the Materials Project"], "adds_to_formation_energy_eV": 0.37}, "unpaired_electrons": {"+3": 0, "+2": 1, "+1": 0, "0": 1, "-1": 0}, "capture_of_a_carrier": {"charge_before": 1, "captures": "electron", "zero_phonon_line_eV": 1.09, "relaxation_energy_eV": 0.32, "mean_phonon_energy_meV": 15, "huang_rhys_factor": null, "classical_barrier_to_nonradiative_capture_eV": 0.47, "emission_peak_if_radiative_eV": 0.77, "emission_width_at_300_K_eV": 0.31}}, "structure": {"cell": {"a": 8.502, "b": 6.027, "c": 6.167}, "sites": [["Ir", "8d", 0.1078, 0.2493, 0.0297], ["S", "4c", 0, 0.5452, 0.25], ["S", "8d", 0.1502, 0.1093, 0.391]], "relaxed_in": "r²SCAN", "starting_structure": "a calculated one from the Materials Project"}, "ground_state": {"method": "r²SCAN", "program": "our DFT code", "energy_above_hull_meV_per_atom": 0, "magnetic_order": "none"}, "notes_on_the_results": {"notes": ["Aligned by the mean electrostatic potential, HSE06's valence-band top lies 0.42 eV below r²SCAN's, and its conduction-band bottom 0.32 eV above r²SCAN's, whose gap is 1.04 eV with the supercell's settings. These values leave out spin–orbit coupling, which narrows the ground state's gap by 0.04 eV. Unless it is said below, a deep level stays put while those edges move, so its depth changes by that edge's shift.", "At a charge of +3, it has 4 S at 2.25 to 2.34 Å and 2 Ir at 2.59 to 2.65 Å, and one Ir atom has moved 1.1 Å away from it. At a charge of +2, with one unpaired electron and 34% of the atoms' spin on one Ir, it has 4 S at 2.25 to 2.35 Å and 2 Ir at 2.54 to 2.68 Å, and one Ir atom has moved 1.0 Å away from it. At a charge of +1, it has 3 S at 2.15 to 2.45 Å and 3 Ir at 2.56 to 2.61 Å. At a charge of 0, with one unpaired electron and 42% of the atoms' spin on two Ir, it has 3 S at 2.17 to 2.33 Å and 3 Ir at 2.54 to 2.63 Å, and one S atom has moved 0.8 Å away from it. At a charge of −1, it has 3 S at 2.17 to 2.31 Å and 2 Ir at 2.58 to 2.62 Å, and one S atom has moved 0.8 Å away from it.", "At a charge of +1 the defect can capture an electron from the conduction-band bottom, which frees 1.09 eV. The atoms then move, by 22.0 amu^½ Å in mass-weighted distance, and give 0.32 eV to phonons, so the emission peaks at 0.77 eV. By the forces that set off that motion, the phonons' mean energy is 15 meV, and so the Huang–Rhys factor is 21. That makes the band 0.16 eV wide at half its height in the cold, and 0.31 eV at 300 K. The two states' parabolas cross 0.47 eV up, which is the classical barrier to capture without light. Any error in HSE06's gap passes into these energies. Stiff modes rule the phonons' mean energy, and far softer ones the atoms' motion, so that Huang–Rhys factor can't be trusted. In our tests in GaN, this method's emission peaks were 0.15 to 0.9 eV too low.", "Where Ir has a partly filled d or f shell, its levels are less sure, since r²SCAN misplaces such a shell. That near the valence-band top, and at so high a charge, (+3/+2) may not lie in the gap at all, given the error of the correction for the cell's size.", "The level (+3/+2) lies inside r²SCAN's own valence band, and would leave the gap if it moved with that edge to HSE06's. The charge +1 is stable by only 0.11 eV, which is within this method's error, so it may not be stable at all. Each charge's spin was chosen in PBEsol, at a k-point that splits degenerate levels, so a higher one may be the true one. Only its likeliest places were calculated, so a lower one may have been missed. Only the nearest neighbours are listed, so longer bonds may be left out.", "Another form of this crystal is 1 meV per atom lower, so this one may be unstable to a distortion that this supercell can't hold.", "The remaining notes are on the crystal's structure and ground state.", "At its size, the gap in r²SCAN is typically 20 to 40% too narrow, by our tests, and can be under half the real one."]}, "run_times": {"this_property": ["Our DFT code, r²SCAN single point (20 atoms, 36 k-points): 16 s on 4 vCPUs (AMD EPYC).", "Our DFT code, HSE06 single point with band energies (20 atoms, 64 k-points, bands at 3 k-points): 4.0 min on 16 vCPUs (AMD EPYC).", "Our DFT code, r²SCAN single point with band energies (20 atoms, 64 k-points, bands at 4 k-points): 18 s on 4 vCPUs (AMD EPYC).", "Our DFT code, r²SCAN DFPT Γ-point phonons, permittivity and Born charges with their ground state (20 atoms, 72 k-points, further k-points of its own for the field's response): 2.4 min on 16 vCPUs (AMD EPYC).", "pydefect, finite-size charge corrections, 21 runs: 2 to 3 s each on 4 vCPUs, summing to 49 s.", "Its runs, timed or not, include those on the perfect crystal, and any on an element, but not those behind its hull of competing phases."]}}